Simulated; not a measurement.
{"formula": "Tl2PbCuF6", "space_group": "P-1", "property": "relaxed structure and formation energy", "method": {"name": "r²SCAN+U (U = 3 eV on Cu)", "program": "dft", "known_error": "On oxides, oxysalts and halides of mono- and divalent Cu in our tests, each left out of the fit of its elements' energies, it missed measured formation enthalpies by 0.02 eV per atom on average. Its competing phases and elements may have used any of our builds. Put on one zero, their energies agreed within 0.13 meV per atom in nine of ten, but about one magnetic run in fifty ended in another state."}, "notes": ["A learned potential took the relaxation's first steps, and DFT finished it. No distortion of lower symmetry was looked for, except any that an order of spins or orbitals brings, so the crystal may be unstable against one.", "The values with spin–orbit coupling rest on a further run, with no atom moved and the spins started along c. All the others leave it out. In our tests on four compounds of Pb, formation energies lay 0.12 eV per atom below measured enthalpies on average without the coupling, and 0.03 below with it.", "The hull is built from a list of measured and predicted phases of these elements, in the same method. Most of those were relaxed by a learned potential and then loosely by DFT, which in a few left the potential's cell as it was.", "The energies of the metals with a U, and of O₂, F₂ and Cl₂, each have a shift that is fitted to measured formation enthalpies.", "A label such as F1 counts that element's sites, in the structure's order.", "The formation energy is relative to hcp Tl, fcc Pb, Cu's fitted energy and F₂'s fitted energy.", "Our list of phases has no other structure of this formula, so none was compared.", "Its gap is called direct or indirect in the zone of the magnetic cell, which is twice as large as the crystal's primitive cell and folds its bands.", "In our tests on five chlorides and bromides, the gap in r²SCAN with a U was up to 1.5 eV too narrow. We have tested no fluoride, whose gap may be several eV too narrow.", "r²SCAN+U can choose the wrong magnetic order, or give one to a crystal that really has none.", "Where Cu is beyond divalent, the gap and the moments can be false: r²SCAN with a U gave both to LaCuO₃, whose films are paramagnetic metals (Wang et al., arXiv:2504.07369, 2025)."], "caution": "Some of these results are doubtful; see the notes after them.", "values": {"formation_energy_eV_per_atom": -2.081, "energy_above_hull_meV_per_atom": 45, "band_gap_eV": 2.45, "gap_is_direct": false, "least_direct_gap_eV": 2.48, "density_g_per_cm3": 7.68, "volume_Å3_per_atom": 17.15, "magnetic_order": "antiferromagnetic", "kind_of_order_is_decided_in_this_method": true, "net_moment_μB_per_formula_unit": 0.0, "formation_energy_with_spin_orbit_eV_per_atom": -2.005, "band_gap_with_spin_orbit_eV": 2.41, "dimensions_of_bonding": 3, "is_polar": false, "nearest_neighbours_Å": {"Cu–F": 1.92, "Pb–F": 2.43, "Tl–F": 2.67}, "neighbours": {"Tl": "6 F at 2.67 to 2.97 Å [1 more F at 3.24 Å]", "Pb": "6 F (2 at 2.43 and 4 at 2.44 Å) [PbF₆ octahedron, angles 80 to 100°]", "Cu": "6 F (2 at 1.92, 2 at 1.93 and 2 at 2.32 Å) [CuF₆ octahedron, uneven bonds, angles 87 to 93°]", "F1": "1 Cu at 1.93 Å, 1 Pb at 2.44 Å (Cu–F–Pb 157°) and 2 Tl at 2.89 and 2.97 Å", "F2": "1 Cu at 2.32 Å, 1 Pb at 2.43 Å and 2 Tl at 2.67 and 2.69 Å", "F3": "1 Cu at 1.92 Å, 1 Pb at 2.44 Å (Cu–F–Pb 156°) and 2 Tl at 2.85 and 2.97 Å"}, "shortest_distances_of_other_pairs_Å": {"Tl–Cu": 3.61, "Tl–Pb": 3.8}, "lowest_mixture_of_other_formulas": [{"formula": "Tl2CuF4", "space_group": "Cmce", "share_of_atoms": 0.7, "formation_energy_eV_per_atom": -1.934, "structure_is_from": "our own calculations"}, {"formula": "PbF2", "space_group": "Fm-3m", "share_of_atoms": 0.3, "formation_energy_eV_per_atom": -2.571, "structure_is_from": "the Materials Project"}], "energy_above_that_mixture_meV_per_atom": 45}, "structure": {"cell": {"a": 6.075, "b": 6.038, "c": 6.159, "alpha": 116.2, "beta": 118.52, "gamma": 90.16}, "sites": [["Tl", "2i", 0.2595, 0.7321, 0.5024], ["Pb", "1a", 0, 0, 0], ["Cu", "1e", 0.5, 0.5, 0], ["F", "2i", 0.2202, 0.6598, 0.9742], ["F", "2i", 0.3028, 0.2949, 0.5079], ["F", "2i", 0.3234, 0.2222, 0.9831]], "relaxed_in": "r²SCAN+U (U = 3 eV on Cu)", "before_relaxation": {"source": "a calculated one from the Alexandria database", "space_group": "P-1", "cell": {"a": 6.078, "b": 6.096, "c": 6.452, "alpha": 116.62, "beta": 117.71, "gamma": 90.14}, "sites": [["Tl", "2i", 0.2578, 0.7344, 0.4973], ["Pb", "1a", 0, 0, 0], ["Cu", "1e", 0.5, 0.5, 0], ["F", "2i", 0.2243, 0.6627, 0.9928], ["F", "2i", 0.2874, 0.2851, 0.4868], ["F", "2i", 0.3188, 0.2146, 0.969]]}}, "notes_on_the_results": {"notes": ["Through its 6 F, Tl shares edges with 3 Tl, 2 Pb and 2 Cu, and corners with 2 Pb and 2 Cu. Through its 6 F, Pb shares edges with 4 Tl, and corners with 4 Tl and 6 Cu. Through its 6 F, Cu shares edges with 4 Tl, and corners with 4 Tl and 6 Pb.", "Occupations of the d shells' natural orbitals, out of 1 for each spin, with U = 3 eV on Cu: Cu, majority 1.00 × 3, 0.99 × 2 and minority 1.00 × 3, 0.99, 0.22.", "The electrons with a U may settle in several states, and this is the lowest that a search found in this cell."]}, "run_times": {"relaxation_and_ground_state": ["The learned potential PET-MAD, first guess at the structure, which DFT may not use (10 atoms): 10 s on 4 vCPUs (Intel Xeon).", "r²SCAN+U single point, 10 runs: from 11 s (10 atoms, 48 k-points, light settings) to 28 s (10 atoms, 60 k-points, spin-polarised) on 4 vCPUs (Intel Xeon), summing to 3.1 min.", "r²SCAN+U single point, 7 runs (20 atoms, 24 k-points, spin-polarised, light settings): 8 to 25 s each on 16 vCPUs (Intel Xeon), summing to 87 s.", "r²SCAN+U search for the lowest filling of the orbitals, 2 runs (spin-polarised, light settings): 21 s (10 atoms, 3×3×3 k-mesh) and 46 s (20 atoms, 12 k-points) on 4 vCPUs (Intel Xeon).", "r²SCAN+U relaxation, 3 runs (spin-polarised): from 19 s (10 atoms, 6×6×6 k-mesh, 2 steps) to 57 s (10 atoms, 60 k-points, 7 steps) on 16 vCPUs (Intel Xeon), summing to 1.7 min.", "r²SCAN+U single point with band energies, 3 runs (20 atoms, spin-polarised): from 14 s (24 k-points, bands at 13 k-points) to 2.5 min (108 k-points, bands at 115 k-points) on 16 vCPUs (Intel Xeon), summing to 3.2 min.", "r²SCAN+U+SOC single point with band energies (20 atoms, 24 k-points, bands at 13 k-points): 42 s on 16 vCPUs (Intel Xeon).", "Together these used 2.2 vCPU-hours."]}}